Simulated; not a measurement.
{"formula": "CsCa(CO3)F", "space_group": "P-62m", "property": "spin–orbit splittings at the band edges", "method": {"name": "r²SCAN with spin–orbit coupling", "program": "dft", "known_error": "In our tests on 11 semiconductors with no atom heavier than tellurium, r²SCAN's split-off energies were typically 5% under the measured ones (in Carrier and Wei, arXiv:cond-mat/0403409), while its gaps are usually too narrow, and its spin splittings have had only one test against measurement (Sakano et al., arXiv:1205.3005)."}, "notes": ["The bands, and so the gap, were made self-consistent with spin–orbit coupling, with no atom moved.", "The remaining notes are on the crystal's structure and ground state.", "The gap in r²SCAN is typically 20 to 30% too narrow, by our tests."], "values": {"r²SCAN_gap_without_the_coupling_eV": 5.2, "r²SCAN_gap_with_the_coupling_eV": 5.21, "valence_top_at": "Γ", "conduction_bottom_at": "Γ", "valence_spin_splitting_meV": 0, "valence_spin_splitting_coefficient_α_eV_Å": "under 0.05", "conduction_spin_splitting_meV": 0, "conduction_spin_splitting_coefficient_α_eV_Å": "under 0.05"}, "structure": {"cell": {"a": 9.282, "c": 4.549}, "sites": [["Cs", "3f", 0.279, 0, 0], ["Ca", "3g", 0.6135, 0, 0.5], ["C", "1b", 0, 0, 0.5], ["C", "2d", "1/3", "2/3", 0.5], ["O", "3g", 0.8614, 0, 0.5], ["O", "6k", 0.2068, 0.5183, 0.5], ["F", "3f", 0.6158, 0, 0]], "relaxed_in": "r²SCAN", "starting_structure": "a measured one from the Crystallography Open Database"}, "ground_state": {"method": "r²SCAN", "program": "dft", "energy_above_hull_meV_per_atom": 0, "magnetic_order": "none"}, "notes_on_the_results": {"notes": ["Without the coupling, neither edge is a threefold level that lies clear of the other bands, so no split-off energy is given.", "Spins at the valence edge: the band's two branches lie within 1 meV of each other. Near Γ they have no splitting that is linear in k, or one with a coefficient under 0.05 eV Å.", "Spins at the conduction edge: the band's two branches lie within 1 meV of each other. Near Γ they have no splitting that is linear in k, or one with a coefficient under 0.05 eV Å."]}, "run_times": {"this_property": ["r²SCAN+SOC single point with band energies (21 atoms, 45 k-points, with a search for the band edges over many further k-points): 52 s on 16 vCPUs (AMD EPYC)."]}}